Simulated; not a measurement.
{"subject": "Segregation of O as an interstitial to the coincidence interface of tetragonal MoSi2(110) with Ti-terminated TiN(111)", "series": ["Guests as interstitials at the coincidence interface of tetragonal MoSi2(110) with Ti-terminated TiN(111), in which the guest changes", "O as an interstitial at the interfaces of MoSi2 (C11b), in which the other material or the faces that meet changes"], "method": "Plane-wave PAW r²SCAN, at a cutoff of 540 eV, with no spin–orbit coupling, zero-point energy or entropy. The periodic cell has 135 sites and one guest for every 0.71 nm² of the interface, 9.0 Å from its images. Its size is fixed, and its second interface, whose atoms are held, is 13.6 Å away across the MoSi2. The learned potential PET-MAD proposed forms at the interface from 66 starts. r²SCAN relaxed 6 of those forms, mostly the likeliest to be lowest. The perfect crystal, in a cell of 81 sites, was searched likewise. Throughout, the perfect crystal included, the guest is an added atom. It may prefer another sort of site, which isn't compared here. A guest beside a vacancy wasn't tried, and a large one may lie lower there. Nor was it tried on the sites of the TiN or inside that, where it may lie lower. Relaxations ran to 0.015 eV/Å, looser than the program's default, on 6 k-points with a Gaussian smearing of 0.25 eV. Each energy is a single point on 35 k-points, at a smearing of 0.15 eV, with a search for lower electronic states, extrapolated to no smearing. In those the program solves a few k-points and interpolates to the rest, which isn't its default, and the search's trials take a coarser mesh. The other cells' meshes are about as dense. The other methods are such single points on r²SCAN's lowest structures, scaled to their own volume of MoSi2: PBEsol (510 eV, lengths × 0.9978) and RPBE (510 eV, lengths × 1.0101). Neighbours are an element's atoms up to 1.25 times as far as its nearest. A segregation energy is a form's energy less that of the guest's lowest form in the perfect crystal, so a negative one means that the interface binds it. The perfect crystal's lowest form was also relaxed in r²SCAN in a cell of 432 sites. That changes its lowest energy by -0.08 eV in r²SCAN, -0.08 eV in PBEsol and -0.08 eV in RPBE, and the segregation energies count from there. Whether the guest would dissolve or precipitate isn't tested.", "known_errors": "In our tests on 6 cases at interfaces, twice the area moved the lowest segregation energy by 0.04 eV on average (8% of the mean size, and at most 0.11 eV), and the change in the work of separation by 0.07 eV on average (8% of the mean size, and at most 0.18 eV). Harder searches on other potentials found a form over 0.05 eV lower, in the bulk or at the interface, in none of 20 random cases, and on the faces in 4 of 20. None of those tests had a compound wire or SiO2. An added guest in a conducting compound has many forms. In MoSi2 and WSi2 a defect's energy can converge slowly with the cell's size. So a weak binding's sign may differ at a lower coverage. ", "lab_check": "Too few measurements could be compared to pass or fail our segregation energies at interfaces. Against the only one, a loosely measured enthalpy at Al's interface with Al₂O₃, r²SCAN bound the guest too weakly, by 57% of the measured size.", "clean_interface": {"method": "r²SCAN", "surface_cells_of_wire_and_partner": [4, 9], "angle_between_their_shortest_lattice_vectors_deg": 0.1, "wire_strain_percent": 0, "partner_principal_strains_percent": [0.9, 0.6], "wire_thickness_A": 13.6, "partner_thickness_A": 9.6, "wire_atoms_in_a_full_layer": 12, "wire_atoms_added_at_the_interface": 0, "wires_outer_layers": [{"atoms": 12, "spacing_from_the_partners_first_layer_A": 2.34}], "pairs_across_the_interface": {"Mo-N": {"shortest_A": 3.6}, "Mo-Ti": {"shortest_A": 2.52, "within_3.77_A": {"pairs_per_nm2": 24.0, "mean_A": 3.26}}, "Si-N": {"shortest_A": 3.49}, "Si-Ti": {"shortest_A": 2.47, "within_3.25_A": {"pairs_per_nm2": 19.8, "mean_A": 2.66}}}, "work_of_separation_J_m2": 4.33, "work_of_parting_one_layer_within_the_wire_J_m2": 3.93, "found_by": "learned potentials' searches over translations and the number of the wire's formula units, with the lowest forms relaxed in r²SCAN. The orientation and termination were chosen, and the interface was kept sharp."}, "in_the_perfect_crystal": [{"form": "interstitial", "r²SCAN": {"nearest_site_of_the_clean_cell_A": 1.65, "guest_to_neighbours_A": {"Si": [1.79, 1.79], "Mo": [2.04, 2.04]}, "guest_Voronoi_volume_A3": 8.7, "largest_move_of_the_host_A": 0.22, "guest_Bader_charge_e": -1.67}}, {"form": "interstitial", "r²SCAN": {"nearest_site_of_the_clean_cell_A": 1.19, "guest_to_neighbours_A": {"Si": [1.6, 1.74], "Mo": [1.98]}, "guest_Voronoi_volume_A3": 9.4, "largest_move_of_the_host_A": 0.45, "guest_Bader_charge_e": -1.73, "above_the_lowest_eV": 0.14}}], "at_the_interface": [{"form": "interstitial, 0.2 Å from the plane, towards the TiN", "such_places_per_nm2": 2.82, "r²SCAN": {"nearest_site_of_the_clean_cell_A": 1.58, "guest_to_neighbours_A": {"Si": [1.75], "Ti": [2.04, 2.07, 2.09], "Mo": [2.23]}, "guest_Voronoi_volume_A3": 9.4, "largest_move_of_the_host_A": 0.18, "guest_Bader_charge_e": -1.57, "segregation_energy_eV": -3.87}}, {"form": "interstitial, 0.4 Å from the plane, towards the TiN", "such_places_per_nm2": 1.41, "r²SCAN": {"nearest_site_of_the_clean_cell_A": 1.81, "guest_to_neighbours_A": {"Ti": [1.94, 1.94, 1.96], "Mo": [2.02], "Si": [2.46, 2.85, 2.85], "N": [2.58, 2.58, 2.6]}, "guest_Voronoi_volume_A3": 9.5, "largest_move_of_the_host_A": 0.16, "guest_Bader_charge_e": -1.28, "segregation_energy_eV": -3.82}}, {"form": "interstitial, 0.4 Å from the plane, towards the TiN", "such_places_per_nm2": 2.82, "r²SCAN": {"nearest_site_of_the_clean_cell_A": 1.78, "guest_to_neighbours_A": {"Ti": [1.94, 1.95, 1.95], "Mo": [2.03], "Si": [2.5, 2.81, 2.86], "N": [2.57, 2.6, 2.61]}, "guest_Voronoi_volume_A3": 9.5, "largest_move_of_the_host_A": 0.17, "guest_Bader_charge_e": -1.28, "segregation_energy_eV": -3.8}}, {"form": "interstitial, 0.2 Å from the plane, towards the TiN", "such_places_per_nm2": 1.41, "r²SCAN": {"nearest_site_of_the_clean_cell_A": 1.66, "guest_to_neighbours_A": {"Si": [1.76], "Ti": [2.0, 2.05, 2.06], "Mo": [2.24]}, "guest_Voronoi_volume_A3": 9.3, "largest_move_of_the_host_A": 0.12, "guest_Bader_charge_e": -1.56, "segregation_energy_eV": -3.6}}, {"form": "interstitial, on the plane", "such_places_per_nm2": 2.82, "r²SCAN": {"nearest_site_of_the_clean_cell_A": 1.55, "guest_to_neighbours_A": {"Si": [1.73], "Ti": [2.02, 2.07, 2.09], "Mo": [2.22], "N": [2.39]}, "guest_Voronoi_volume_A3": 9.1, "largest_move_of_the_host_A": 0.21, "guest_Bader_charge_e": -1.56, "segregation_energy_eV": -3.54}}, {"form": "interstitial, 0.2 Å from the plane, towards the TiN", "such_places_per_nm2": 1.41, "r²SCAN": {"nearest_site_of_the_clean_cell_A": 1.62, "guest_to_neighbours_A": {"Si": [1.73], "Ti": [1.98, 2.06, 2.06], "Mo": [2.24], "N": [2.34]}, "guest_Voronoi_volume_A3": 9.0, "largest_move_of_the_host_A": 0.17, "guest_Bader_charge_e": -1.56, "segregation_energy_eV": -3.27}}], "lowest_form": {"segregation_energy_eV": {"r²SCAN": -3.87, "PBEsol": -3.58, "RPBE": -3.44}, "agreement": "The methods agree on the sign. In r²SCAN, PBEsol and RPBE the interface binds the guest. They span 0.43 eV, or 11% of the largest."}, "cohesion": {"method": "The cell is parted between its two materials by 13 Å of vacuum, with a dipole correction, and relaxed. The change in the work of separation is the guest's energy on the faces less that in its lowest form at the interface (Rice and Wang's measure), so a positive one strengthens it and a negative one embrittles it. This is ideal brittle parting, with no plasticity, and it matters only as far as the guest gathers there. r²SCAN relaxed 6 of the potential's forms on the faces. The two materials stay joined at the cell's second interface.", "lab_check": "This sort missed its lab check, of the sign of a guest's effect on adhesion. With the guest in the lowest form that counted on either face, r²SCAN (in some cases r²SCAN+rVV10) had the right sign in 12 of 13 cases where it lowers a measured adhesion, and in 6 of 11 where it raises one (3 of 11 before we found values on oxides' faces unsound, and stopped counting them). With the guest kept on the wire's face those were 9 of 13 and 9 of 11. Most of the measurements are loose, and a bare face can be far more reactive than a real one.", "doubts": ["Some of these results are doubtful; see the notes after them."], "with_the_guest_on_the_face_of_the_wire": {"form": "added, 1.1 Å beyond the outermost plane of the face of MoSi2", "r²SCAN": {"guest_to_neighbours_A": {"Si": [1.78, 1.78], "Mo": [2.42, 2.85]}, "largest_move_of_the_host_A": 0.09, "guest_Bader_charge_e": -1.59, "change_in_work_function_eV": 0.18, "segregation_energy_eV": -4.69}, "change_in_work_of_separation_eV_per_guest": {"r²SCAN": -0.82, "PBEsol": -0.81, "RPBE": -1.01}, "at_this_coverage": {"r²SCAN": {"J_m2": -0.19, "percent_of_the_clean_work": -4.3}}, "agreement": "The methods agree on the sign. In r²SCAN, PBEsol and RPBE it lowers the work of this parting, which isn't the easiest. They span 0.20 eV, or 20% of the largest."}, "with_the_guest_on_the_face_of_the_other_material": {"form": "added, 1.1 Å beyond the outermost plane of the face of TiN", "r²SCAN": {"guest_to_neighbours_A": {"Ti": [1.97, 1.97, 1.97]}, "largest_move_of_the_host_A": 0.11, "guest_Bader_charge_e": -1.28, "change_in_work_function_eV": 0.03, "segregation_energy_eV": -6.82}, "change_in_work_of_separation_eV_per_guest": {"r²SCAN": -2.95, "PBEsol": -2.85, "RPBE": -3.02}, "at_this_coverage": {"r²SCAN": {"J_m2": -0.67, "percent_of_the_clean_work": -15.4}}, "agreement": "The methods agree on the sign. In r²SCAN, PBEsol and RPBE it lowers the work of separation of the interface. They span 0.17 eV, or 6% of the largest."}, "notes_on_the_results": {"doubts": ["In r²SCAN, PBEsol and RPBE, on the faces, the cell without the guest is magnetic, and the guest can change its moments.", "The clean MoSi2 parts more easily within itself, so this isn't where the joint would break, and its own atoms may also gain by staying on the other face."]}}, "structure": {"about": "The lowest form at the interface, relaxed in r²SCAN, in Å, from the guest outwards. The interface is normal to z.", "cell": [[9.035, 0.0, 0.0], [4.496, 7.837, 0.0], [1.122, 0.65, 23.159]], "atoms": "O 0.00 0.00 0.00; Si 0.01 -1.02 -1.43; Ti -0.02 1.64 1.22; Ti 1.53 -0.94 1.03; Ti -1.55 -0.94 1.03; Mo -0.02 1.78 -1.35; Si 2.39 0.34 -1.26; Si -2.41 0.36 -1.27; N -0.01 -1.81 2.11; N 1.52 0.79 2.20; N -1.55 0.79 2.20; Ti -0.01 -0.09 3.40; Mo -2.24 -2.19 -1.41; Mo 2.25 -2.20 -1.41; Ti 2.97 1.68 0.98; Ti -3.00 1.68 0.98; Ti -0.02 -3.58 0.92; Mo 1.12 -0.23 -3.60; Si 0.02 -3.52 -1.55; Si -1.13 1.07 -3.55; Si 2.28 3.05 -1.27; Si -2.29 3.06 -1.26; N -0.02 3.42 2.18; Si -1.16 -1.54 -3.65; N 3.03 -1.82 2.14; N -3.05 -1.82 2.13; Si 1.10 2.37 -3.56; Ti 1.50 2.56 3.38; Ti 3.01 -0.07 3.35; Ti -1.54 2.55 3.38; Ti -3.03 -0.07 3.35; Ti -1.51 -2.69 3.30; Ti 1.49 -2.69 3.31; Ti -4.52 -0.93 0.88; Si 1.14 -2.84 -3.66; Ti -3.03 -3.59 0.98; Si -4.53 -0.93 -1.60; N -0.01 1.68 4.63; N 1.52 -0.94 4.59; N -1.54 -0.94 4.59; Mo -3.39 -0.23 -3.65; N 2.98 3.41 2.13; Mo 4.50 1.73 -1.41; N 4.50 0.80 2.12; Si 3.38 1.08 -3.61; Si 3.35 -1.56 -3.68; Mo -1.15 3.68 -3.60; Si -3.39 -2.85 -3.61; N 3.00 1.66 4.59; N -3.04 1.66 4.59; N -0.01 -3.55 4.55; Si -4.54 -3.46 -1.24; Si 0.01 -0.88 -5.88; Ti 0.00 -1.79 5.79; Ti -1.51 0.81 5.87; Mo -0.01 1.71 -5.87; Ti 1.49 0.81 5.88; Ti 4.50 2.55 3.29; Mo 3.35 3.67 -3.63; Ti -4.52 -2.68 3.34; Si 2.23 0.41 -5.88; Si -2.27 0.41 -5.89; N -4.53 -0.94 4.59; N -3.02 -3.54 4.59; Mo 2.25 -2.21 -5.89; Mo -2.27 -2.21 -5.89; Ti -0.02 3.41 5.88; Ti -3.02 -1.80 5.83; Ti 3.00 -1.81 5.83; Si -0.02 -3.53 -5.89; Si -2.26 3.02 -5.87; Si 2.25 3.02 -5.89; N -0.01 -0.06 7.04; Ti -6.00 -3.58 1.02; Si 5.63 2.37 -3.61; N 6.01 3.41 2.13; Ti 2.97 3.41 5.78; Ti 4.50 0.81 5.83; Si -4.51 -0.89 -5.89; Mo 4.50 1.71 -5.88; N 1.52 -2.66 6.98; N -1.53 -2.66 6.98; N 1.49 2.56 7.04; N -1.53 2.56 7.04; N 3.00 -0.06 7.05; N -3.03 -0.06 7.04; Si -4.53 -3.53 -5.87; Mo 1.12 -0.26 -8.14; Si -1.12 1.06 -8.12; Ti -1.50 -0.95 8.15; N -6.02 -3.54 4.59; Ti 1.48 -0.96 8.19; Si -1.15 -1.58 -8.15; Ti 0.00 1.69 8.25; Si 1.11 2.35 -8.13; N 4.50 2.53 6.98; Si 1.13 -2.87 -8.14; Ti -0.01 -3.54 7.95; N -4.52 -2.67 7.05; Mo -3.40 -0.26 -8.13; Ti -3.04 1.70 8.15; Si 3.39 1.07 -8.15; Ti 3.01 1.71 8.19; Mo -1.15 3.66 -8.13; Ti 6.02 3.42 5.78; Si -3.42 2.35 -8.15; Si -3.37 -2.87 -8.15; Ti -2.98 -3.55 8.19; Ti -4.54 -0.94 8.28; Mo 3.37 3.66 -8.15; Si -5.67 -1.57 -8.13; Si 0.00 -0.92 -10.41; Si -0.04 -0.90 10.43; Mo 0.00 1.70 -10.38; Si -2.29 0.38 -10.35; Si 2.24 0.39 -10.41; Ti -6.06 -3.54 8.19; Mo 2.24 0.38 10.55; Mo -2.26 0.38 10.57; Mo 2.24 -2.23 -10.37; Si -0.03 1.67 10.73; Si -2.31 -2.17 10.40; Si 2.32 -2.20 10.41; Mo -2.26 -2.23 -10.42; Si -0.01 -3.54 -10.47; Mo 0.00 -3.54 10.47; Si -2.27 2.95 10.43; Si 2.20 2.97 10.44; Si -2.27 3.00 -10.41; Si 2.25 3.01 -10.46; Si -4.50 -0.90 -10.34; Si 4.53 1.61 10.40; Mo 4.50 1.70 -10.42; Si -4.51 -0.92 10.75; Si -4.52 -3.54 -10.41; Mo -4.52 -3.55 10.55"}, "run_times": ["relaxations with the learned potential PET-MAD, which propose the guest's sites, 3 runs (81 to 135 atoms): 119 to 233 s each on 16 vCPUs (AMD EPYC).", "r²SCAN relaxation, 18 runs (81 to 136 atoms): 50 to 518 s each on 8 vCPUs (AMD EPYC, Intel Xeon).", "r²SCAN single point, with a search for lower electronic states, in the DFT code, 5 runs (81 to 82 atoms): 267 to 437 s each on 8 vCPUs (AMD EPYC).", "PBEsol stresses of the perfect crystal, for its lattice, in the DFT code (3 atoms): 20 s on 16 vCPUs (AMD EPYC).", "PBEsol single point, with a search for lower electronic states, in the DFT code, 4 runs (81 to 82 atoms): 125 to 253 s each on 8 vCPUs (AMD EPYC).", "RPBE stresses of the perfect crystal, for its lattice, in the DFT code (3 atoms): 19 s on 16 vCPUs (AMD EPYC).", "RPBE single point, with a search for lower electronic states, in the DFT code, 4 runs (81 to 82 atoms): 143 to 227 s each on 8 vCPUs (AMD EPYC).", "r²SCAN single point, with a search for lower electronic states, in the DFT code, 10 runs (135 to 136 atoms): 34 to 165 s each on one H200.", "PBEsol single point, with a search for lower electronic states, in the DFT code, 5 runs (135 to 136 atoms): 23 to 81 s each on one H200.", "RPBE single point, with a search for lower electronic states, in the DFT code, 5 runs (135 to 136 atoms): 20 to 66 s each on one H200.", "r²SCAN relaxation, 5 runs (135 to 136 atoms): 45 to 64 s each on one H200.", "r²SCAN relaxation, 3 runs (136 atoms): 575 to 1,086 s each on 16 vCPUs (AMD EPYC).", "rev-vdW-DF2 stresses of the perfect crystal, for its lattice, in the DFT code (3 atoms): 36 s on 16 vCPUs (Intel Xeon).", "rev-vdW-DF2 single point, with a search for lower electronic states, in the DFT code, 2 runs (81 to 82 atoms): 183 to 313 s each on 8 vCPUs (AMD EPYC, Intel Xeon).", "r²SCAN relaxation (433 atoms): 20 s on one H100.", "r²SCAN single point, with a search for lower electronic states, in the DFT code, 2 runs (432 to 433 atoms): 61 to 83 s each on one H100.", "PBEsol single point, with a search for lower electronic states, in the DFT code, 2 runs (432 to 433 atoms): 28 to 42 s each on one H100.", "RPBE single point, with a search for lower electronic states, in the DFT code, 2 runs (432 to 433 atoms): 34 to 42 s each on one H100.", "rev-vdW-DF2 single point, with a search for lower electronic states, in the DFT code, 2 runs (432 to 433 atoms): 29 to 45 s each on one H100."]}